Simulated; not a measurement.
{"formula": "LaMg3As3", "space_group": "R-3", "property": "spin–orbit splittings at the band edges", "method": {"name": "r²SCAN with spin–orbit coupling", "program": "dft", "known_error": "In our tests on 11 semiconductors with no atom heavier than tellurium, r²SCAN's split-off energies were typically 5% under the measured ones (in Carrier and Wei, arXiv:cond-mat/0403409), while its gaps are usually too narrow, and its spin splittings have had only one test against measurement (Sakano et al., arXiv:1205.3005)."}, "notes": ["The bands, and so the gap, were made self-consistent with spin–orbit coupling, with no atom moved.", "The crystal has an inversion, which with time reversal keeps every level twofold, so no band's spins are split.", "Coordinates of k are in the reciprocal axes of the conventional cell.", "The remaining notes are on the crystal's structure and ground state.", "The gap in r²SCAN+rVV10 is typically 20 to 30% too narrow, by our tests."], "structure": {"cell": {"a": 7.605, "c": 21.424}, "sites": [["La", "6c", 0, 0, 0.1666], ["Mg", "18f", 0.0068, 0.317, 0.6212], ["As", "18f", 0.004, 0.3512, 0.4146]], "relaxed_in": "r²SCAN+rVV10", "starting_structure": "a calculated one from the Alexandria database"}, "values": {"r²SCAN_gap_without_the_coupling_eV": 1.46, "r²SCAN_gap_with_the_coupling_eV": 1.41, "valence_top_at": "Γ", "conduction_bottom_at": "near k = (0, 0.5, 0.5)", "valence_split_off_energy_eV": 0.27, "valence_spin_splitting_meV": 0, "valence_spin_splitting_coefficient_α_eV_Å": 0, "conduction_spin_splitting_meV": 0, "conduction_spin_splitting_coefficient_α_eV_Å": 0}, "ground_state": {"method": "r²SCAN+rVV10", "program": "dft", "energy_above_hull_meV_per_atom": 31, "magnetic_order": "none"}, "notes_on_the_results": {"notes": ["Without the coupling, the valence edge at Γ has three levels within 216 meV. With it, the second pair of levels there lies 176 meV lower than the first, and the third 399 meV lower. That fits one threefold level which the crystal field has split, with a split-off energy of 269 meV, though the levels' orbitals weren't examined.", "Without the coupling, the conduction edge isn't a threefold level that lies clear of the other bands, so it gets no split-off energy."]}, "run_times": {"this_property": ["r²SCAN single point, 2 runs (14 atoms): 9 s (3×3×3 k-mesh) and 16 s (100 k-points) on 4 vCPUs (AMD EPYC).", "r²SCAN single point with band energies, 3 runs (14 atoms, 3×3×3 k-mesh): from 7 s (bands at 45 k-points) to 11 s (bands at 51 k-points) on 16 vCPUs (AMD EPYC), summing to 27 s.", "r²SCAN+SOC single point with band energies (14 atoms, 3×3×3 k-mesh, with a search for the band edges over many further k-points): 14 s on 16 vCPUs (AMD EPYC).", "Together these used 13 vCPU-minutes."]}}